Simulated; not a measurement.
{"molecule": "VO(NH2)3", "what": "The cross section and rate for the ionisation of triamidooxovanadium by electrons, with its polarisability, in the gas", "formula": "H6N3OV", "ligands": {"NH2": "amido"}, "about": "Each species is calculated as one molecule in vacuum, in its lowest form found. Molecules are chosen to fill series, and some have never been made.", "series": ["The ions of MO(NH2)3, in the gas", "The ions of V(O)X3, in the gas", "The ions of VO(NH2)ₙ, in the gas"], "method": {"structure": "The lowest form found of the neutral, a singlet, from starts that the learned potential OrbMol-v2 proposed. It was relaxed in ωB97X-D3(BJ), in PySCF.", "cross_section": "The binary-encounter-Bethe (BEB) model of Kim and Rudd (Phys. Rev. A 50, 3954), a formula with no fitted constant, on the binding and kinetic energies of Hartree–Fock orbitals from PySCF 2.15.1. Those are in def2-TZVP. The level with the largest share (100%) of the orbital that ωB97X-D3(BJ)'s ion lacks is moved to ωB97M-V's vertical ionisation energy, as is any that lies above that, and the others keep Hartree–Fock's energies, which are often too deep. The rates depend strongly on those levels, so they're rougher than the peak. It's the total over all the ions that a collision gives, but leaves out excitation followed by autoionisation. Orbitals of like energies are listed together. Atoms beyond Ne have that basis uncontracted, and SBKJC core potentials, after Huo and Kim (Chem. Phys. Lett. 319, 576). Ionisation from those cores is left out.", "on_G₀W₀'s_levels": "The same sum, on ωB97X-D3(BJ)'s orbitals in that basis, with their binding energies from PySCF's G₀W₀ (density-fitted, by analytic continuation), and with no level moved. Each estimates a band of the photoelectron spectrum, without spin–orbit coupling, though beyond about 20 eV a real band often breaks up into satellites. Levels that DFT puts deeper than 40 eV only keep DFT's energies, and are marked so. A level's make-up is Löwdin's, in the free atoms' orbitals.", "dipole_and_polarisability": "ωB97M-V without its VV10 term, in PySCF, with all electrons in x2c-TZVPPall and diffuse functions. The polarisability is the electronic part alone, from the dipole in small static fields."}, "checks_against_measurements": ["On 1 measured peak cross section of a transition metal's compound, BEB on Hartree–Fock's levels is off by 0.30 Å² (2.0%), but that is too few to judge. BEB on G₀W₀'s levels is off by 9.7%.", "The rates, and the cross sections away from the peak, aren't checked.", "On 23 measured first photoelectron bands of transition metals' compounds (mostly closed shells), G₀W₀ is off by a mean of 0.25 eV (2.6%) and at most 0.7 eV, which passes the limit of 5% that was set beforehand. Their deeper levels aren't checked.", "On 16 measured polarisabilities (of hydrides, halides, three metallocenes and OsO4), ωB97M-V is off by a mean of 0.31 Å³ (3.6%), which passes the limit of 6% that was set beforehand, as do its trends. It had no case like this one, so this counts as unchecked."], "doubts": ["Some of these results are doubtful; see the notes after them."], "vertical_ionisation_energy_eV": {"ωB97M-V": 8.93, "PBE0-D3(BJ)": 8.66, "r²SCAN-D4": 8.5, "B2GP-PLYP-D3(BJ)": 9.18, "CCSD(T)": 8.88}, "Hartree–Fock_orbitals_[binding_eV,kinetic_eV,electrons]": [[10.1, 43.2, 2, "moved to the ionisation energy"], [11.7, 43.0, 4], [13.7, 58.8, 4], [14.6, 68.7, 2], [15.5, 56.1, 6], [17.8, 36.2, 6], [30.2, 51.5, 6], [33.4, 85.5, 2], [59.8, 75.4, 6], [92.7, 41.8, 2], [422.9, 601.9, 6], [559.7, 794.6, 2]], "BEB_cross_section_Å²": {"10 eV": 0.152, "12 eV": 0.493, "15 eV": 1.47, "20 eV": 3.83, "30 eV": 7.52, "50 eV": 10.9, "70 eV": 11.9, "100 eV": 12.0, "200 eV": 10.0, "500 eV": 6.15, "1000 eV": 3.8}, "its_peak": {"eV": 86, "Å²": 12.1}, "BEB_rate_coefficient_for_Maxwellian_electrons_m³_per_s": {"kT = 2 eV": {"value": 2.9e-16, "with_the_methods'_highest_and_lowest_ionisation_energies": [2.6e-16, 3.6e-16]}, "kT = 3 eV": {"value": 2.2e-15, "with_the_methods'_highest_and_lowest_ionisation_energies": [2.1e-15, 2.5e-15]}, "kT = 5 eV": {"value": 1.4e-14, "with_the_methods'_highest_and_lowest_ionisation_energies": [1.4e-14, 1.5e-14]}, "kT = 10 eV": {"value": 7.6e-14, "with_the_methods'_highest_and_lowest_ionisation_energies": [7.5e-14, 7.9e-14]}}, "on_G₀W₀'s_levels": {"G₀W₀_levels_[binding_eV,kinetic_eV,electrons,make-up]": [[9.0, 45.1, 2, "95% N 2p"], [10.3, 46.5, 4, "80% N 2p"], [12.0, 63.0, 4, "62% O 2p"], [12.5, 75.5, 2, "64% O 2p"], [13.4, 62.3, 4, "53% N 2p, 28% V 3d"], [13.6, 52.2, 2, "65% N 2p"], [16.4, 37.1, 6, "63% N 2p, 30% H 1s"], [25.9, 52.5, 6, "62% N 2s, 29% H 1s"], [27.4, 86.7, 2, "82% O 2s"], [50.3, 74.0, 6, "97% V 3p", "DFT's"], [77.8, 40.9, 2, "95% V 3s", "DFT's"], [391.6, 601.4, 6, "100% N 1s", "DFT's"], [523.0, 793.8, 2, "100% O 1s", "DFT's"]], "BEB_cross_section_Å²": {"10 eV": 0.134, "12 eV": 0.739, "15 eV": 2.33, "20 eV": 5.28, "30 eV": 9.42, "50 eV": 13.1, "70 eV": 14.1, "100 eV": 14.0, "200 eV": 11.6, "500 eV": 7.07, "1000 eV": 4.35}, "its_peak": {"eV": 82, "Å²": 14.2}, "BEB_rate_coefficient_for_Maxwellian_electrons_m³_per_s": {"kT = 2 eV": 4.1e-16, "kT = 3 eV": 3.1e-15, "kT = 5 eV": 1.9e-14, "kT = 10 eV": 9.7e-14}, "agreement": "Its first level, at 9.01 eV, is 1% above ωB97M-V's vertical ionisation energy. Its peak is 18% above that on Hartree–Fock's levels, and its rate at kT = 3 eV is 43% above theirs."}, "in_ωB97M-V": {"dipole_moment_D": 2.53, "mean_polarisability_Å³": 10.4}, "atoms_in_ωB97X-D3(BJ)_Å": "V 0.000 0.000 0.000; O 0.729 0.718 -1.171; N -0.505 1.248 1.256; H -0.508 2.242 1.080; H -0.526 1.051 2.246; N 1.142 -1.225 0.765; H 2.134 -1.248 0.583; H 0.821 -2.095 1.163; N -1.490 -0.862 -0.653; H -1.656 -1.017 -1.636; H -2.338 -0.970 -0.116", "notes_on_the_results": {"doubts": ["In the reference determinant of CCSD(T), VO(NH2)3⁺ at the neutral's structure is a mixture of spins (⟨S²⟩ is 1.05, against 0.75 for a pure doublet), which makes CCSD(T) and B2GP-PLYP-D3(BJ) less sure."]}, "run_times": ["ωB97X-D3(BJ) relaxations of a neutral species, with its vibrations, and its single points in four functionals and with spin–orbit coupling, and its ions at that structure, its Hartree–Fock orbitals and its dipole in small fields, in PySCF (11 atoms): 1,531 s on 4 vCPUs (AMD EPYC).", "ωB97X-D3(BJ) single points of a neutral and its cation, with the neutral's Hartree–Fock orbitals and G0W0 levels, in PySCF (11 atoms): 80 s on 4 vCPUs (AMD EPYC)."]}